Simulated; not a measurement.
{"formula": "SrTe", "space_group": "Fm-3m", "property": "point defect", "of": {"defect": "La on Sr's site"}, "method": {"name": "HSE06 supercell at one k-point, with the atoms held where r²SCAN+rVV10 left them after a search in PBEsol, and corrected for its size", "program": "VASP 6.6.1, with our DFT code for the band gap and the permittivities, and pydefect 0.10.1 for the correction", "known_error": "Twenty donors' levels were 0.13 eV from measured ones on average, but the eight deeper than 0.1 eV were 0.3 off and the worst 1.2."}, "notes": ["Charges from +1 to −3 were calculated, in a supercell of 54 atoms whose images lie 14.1 Å apart. There, at one mean-value k-point, away from Γ, VASP relaxed 18 defect structures with PBEsol, and then, with r²SCAN+rVV10, the best at each charge that the defect held. A relaxation stops, often at its first step in the second functional, once it is predicted to gain under 4 meV more in the first or 8 meV in the second, and that gain is counted. One that runs out of steps may have up to 50 meV left. The size correction (after Kumagai and Oba) uses a static permittivity of 10.2.", "Only the nearest neighbours are listed, so longer bonds may be left out.", "The remaining notes are on the crystal's structure and ground state.", "The gap in r²SCAN+rVV10 is typically 20 to 30% too narrow, by our tests.", "With spin–orbit coupling a gap in r²SCAN+rVV10 is usually too narrow, so it needn't be nearer the real one than the gap without."], "caution": "Some of these results are doubtful; see the notes after them.", "values": {"host_band_gap_eV": 2.45, "stable_charges": null, "transition_levels": [{"charges": "+1/0", "above_valence_band_eV": null, "below_conduction_band_eV": null}]}, "structure": {"cell": {"a": 6.666}, "sites": [["Sr", "4a", 0, 0, 0], ["Te", "4b", 0.5, 0.5, 0.5]], "relaxed_in": "r²SCAN+rVV10", "starting_structure": "a calculated one from the Materials Project"}, "ground_state": {"method": "r²SCAN+rVV10", "program": "our DFT code", "energy_above_hull_meV_per_atom": 0, "magnetic_order": "none"}, "notes_on_the_results": {"notes": ["VASP then ran HSE06 on four of the defect's structures and on the perfect cell, with the atoms held. Those are the states that were stable in r²SCAN or might become so, with any other spin that lay lowest in PBEsol but that neither of the two could hold, and the hybrid hasn't tested any other charge. The valence-band top is the perfect cell's highest level, moved by r²SCAN's step from its k-point to the true top, and the gap of 2.4 eV is HSE06's by our DFT code. These values leave out spin–orbit coupling, which narrows the ground state's gap by 0.27 eV.", "The study in r²SCAN has these doubts. At a charge of 0 the electron settles on La, whose empty 4f levels r²SCAN puts too low, so that charge's energy and levels aren't settled. The hybrid ran only on its structures, so a level beside a charge of 0 isn't settled here either.", "As the Fermi level rises through the gap, the defect's charge seems to go from +1 to 0. (+1/0) is shallow: no deeper state of its electron was found, and a hydrogen-like model with a calculated band mass of 0.35 free-electron masses binds it by roughly 0.046 eV. No negative state was found to be stable in the gap (but no starting structure put a second electron into the first one's distortion).", "Counting from the valence-band top, the study from r²SCAN+rVV10's energies, in the same gap, has (+1/0) at 2.29 eV. That study's energy at a charge of 0 isn't plain r²SCAN's, whose self-interaction tends to spread a carrier. The trapped electron's energy is taken from its orbital, as calculated in the same structure without that carrier. Not all of that study's levels are settled.", "At a charge of +1, it has 6 Te at 3.24 Å, where Sr had 6 Te at 3.33 Å.", "Where La has a partly filled d or f shell, its levels are less sure, since its structures and spins come from semilocal functionals, and a hybrid too can misplace such a shell. At a charge of −1 the extra electrons spread widely from each of the search's usual starting structures that settled in PBEsol, whose conduction band lies too low. So three distorted starting structures were relaxed again at a k-point where that band lies 0.23 eV higher. None gave a settled structure with those electrons localised in the gap. A DX centre isn't ruled out.", "HSE06 often makes so wide a gap too narrow, by a few tenths of an eV or, in the widest, by over 2 eV, so levels may lie further from one edge or both than is given, and one just inside the true gap may be missed."]}, "run_times": {"this_property": ["Our DFT code, r²SCAN single point, 2 runs (2 atoms): 5 s (8×8×8 k-mesh) and 6 s (5×5×5 k-mesh) on 4 vCPUs (AMD EPYC).", "Our DFT code, r²SCAN single point with band energies, 4 runs (2 atoms): from 4 s (5×5×5 k-mesh, bands at 6 k-points) to 6 s (5×5×5 k-mesh, bands at 12 k-points) on 4 vCPUs (AMD EPYC), summing to 21 s.", "Our DFT code, HSE06 single point with band energies (2 atoms, 5×5×5 k-mesh, bands at 1 k-point): 5 s on 16 vCPUs (AMD EPYC).", "Our DFT code, r²SCAN DFPT Γ-point phonons, permittivity and Born charges with their ground state (2 atoms, 6×6×6 k-mesh, further k-points of its own for the field's response): 11 s on 4 vCPUs (AMD EPYC).", "pydefect, finite-size charge corrections, 25 runs: 2 to 4 s each on 4 vCPUs, summing to 68 s.", "Its runs, timed or not, include those on the perfect crystal, and the semilocal search for the defect's structures."]}}